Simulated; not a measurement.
{"material": "amorphous C₇₀H₁₇Si₁₃ at 2.682 g/cm³", "family": "covalent amorphous films", "design": {"base": "C", "second": "Si", "second_percent": 13, "third": "H", "third_percent": 17, "fourth": null, "fourth_percent": 0, "packing": 96}, "nominal_atomic_percent": {"C": 70.0, "H": 17.0, "Si": 13.0}, "method": "One cell of this glass, which learned potentials quenched from the melt and DFT then relaxed. One cell's values scatter about the glass's. Springs hindered gas molecules from forming while it was hot, and where there is Si they also hinder any O from bonding to C or H. The density is an input. So fast a quench leaves far more dangling bonds than a real film has, and the composition may really crystallise or unmix. VASP then calculated the cells in r²SCAN+rVV10 at one k-point, without spin. A cell counts as relaxed if no force is over 0.15 eV/Å. A learned potential proposes how the ions follow a strain or a field, and directions in which it slides are pinned. That can leave one cell's modulus a fifth too high. The moduli are Voigt's averages, an upper bound. Neighbours are counted within 0.4 Å of the sum of their covalent radii but not across four-membered rings, and their means are over the atoms other than hydrogen. The mean bond length averages each kind of bond's median, and leaves out bonds to hydrogen. The formation energy is from the elements' crystals and molecules, whose runs had their own cutoff and k-meshes, with no correction. The electrons' responses are plain r²SCAN's. The spectrum is of independent electrons on a finer mesh, with the empty bands raised by HSE06's shift. The index is at 633 nm, from ε∞ in a finite field, with that spectrum's dispersion. A defect's absorption can pull a cell's index below √ε∞.", "check_against_measurements": {"summary": "Against measurements on deposited films, at their measured densities, this method's mean error, and its root-mean-square error in a change, were: Young's modulus 15% high and 31% (9 cases, and 4 with no value); index 31% high and 76% (10 cases, and 7 with no value); dielectric constant κ 4% low and 23% (13 cases, and 1 with no value). Over amorphous materials of all sorts, they were 1% high and 2% for 50 bond lengths, and 1% high and 13% for 53 coordination numbers. The index did no better than predicting no change. No formation energy or thermal conductivity was compared.", "properties": {"Young's modulus": {"bar": "missed, with an error in a change of 31%, against a bar of 22% and 143% for predicting no change", "least_change_taken_as_resolved": "37%"}, "dielectric constant κ": {"bar": "missed, with an error in a change of 23%, against a bar of 15% and 40% for predicting no change", "least_change_taken_as_resolved": "27%"}, "mean bond length": {"bar": "missed, with an error in a change of 2.7% among films, against a bar of 2% and 22% for predicting no change", "least_change_taken_as_resolved": "4%"}, "mean coordination number": {"bar": "missed, with an error in a change of 13% (15% among films), against a bar of 10% and 69% for predicting no change", "least_change_taken_as_resolved": "17%"}}, "failed": {"refractive index": "an error in a change of 76%, against a bar of 3.5% and 18% for predicting no change"}}, "atoms_in_the_cell": {"C": 81, "H": 20, "Si": 15}, "density_g_per_cm3": 2.682, "youngs_modulus_gpa": 272.039, "mean_coordination": 3.542, "mean_bond_length_angstrom": 1.633, "formation_energy_ev_per_atom": 0.478, "pressure_gpa": 8.912, "bulk_modulus_gpa": 175.594, "shear_modulus_gpa": 109.535, "hse06_gap_between_levels_at_gamma_ev": 0.424, "failures": ["It gave no response to a field. Its gap in r²SCAN is under 0.25 eV, which is too narrow for a finite field."], "structure_from_the_learned_potential": {"cubic_cell_side_angstrom": 9.567, "positions_angstrom": {"C": [[7.048, 4.189, 6.394], [9.34, 8.804, 0.896], [9.4, 2.268, 8.794], [0.172, 6.879, 4.063], [9.445, 9.139, 7.638], [4.432, 1.095, 5.191], [5.174, 0.222, 7.869], [1.094, 2.773, 9.074], [6.105, 9.052, 4.377], [2.071, 7.468, 6.072], [9.41, 3.019, 1.427], [8.589, 4.281, 6.713], [0.96, 4.757, 2.61], [3.261, 2.658, 3.471], [6.307, 8.068, 3.457], [7.322, 7.437, 5.374], [1.776, 6.282, 8.467], [2.224, 2.692, 8.131], [5.548, 2.073, 1.836], [4.921, 4.337, 9.26], [6.843, 8.728, 5.585], [9.435, 3.064, 6.321], [3.227, 1.536, 4.478], [7.573, 1.614, 7.277], [6.533, 5.594, 6.795], [0.902, 1.836, 4.323], [1.651, 6.093, 5.784], [3.113, 0.996, 0.164], [1.971, 0.475, 0.995], [2.147, 0.225, 7.579], [4.814, 0.931, 2.639], [8.261, 8.387, 7.934], [9.045, 1.902, 7.341], [9.304, 3.909, 2.613], [2.307, 4.955, 6.181], [3.918, 8.131, 2.018], [1.813, 4.243, 1.54], [9.349, 9.461, 3.673], [2.798, 5.033, 0.996], [9.316, 2.549, 4.842], [3.474, 7.444, 0.851], [6.28, 8.396, 2.066], [4.64, 2.096, 6.333], [4.063, 4.775, 3.987], [0.285, 6.11, 5.337], [0.54, 8.35, 4.402], [8.574, 2.394, 0.449], [7.108, 6.921, 3.977], [8.452, 6.885, 3.199], [1.419, 8.573, 5.453], [3.28, 1.256, 2.974], [8.812, 5.637, 6.103], [0.904, 9.351, 0.327], [4.991, 9.181, 1.837], [4.454, 1.565, 7.749], [4.316, 3.616, 3.242], [1.168, 6.063, 3.182], [8.728, 3.657, 3.977], [3.786, 7.907, 9.185], [2.95, 1.333, 8.229], [2.003, 0.756, 2.365], [6.786, 1.762, 4.254], [3.12, 7.749, 3.076], [1.106, 3.242, 0.841], [3.558, 5.233, 6.946], [9.536, 0.582, 6.562], [1.304, 6.302, 0.253], [4.998, 5.671, 4.388], [0.854, 0.911, 3.245], [9.515, 6.111, 0.443], [5.389, 3.383, 2.381], [1.016, 9.284, 8.43], [2.471, 6.465, 1.24], [7.661, 6.389, 6.255], [3.051, 5.562, 8.304], [6.315, 5.58, 3.793], [1.985, 1.647, 5.301], [3.605, 4.904, 9.366], [2.215, 6.769, 2.637], [5.55, 0.86, 4.13], [1.482, 0.406, 6.175]], "H": [[3.199, 8.114, 4.08], [4.818, 7.665, 6.446], [9.109, 4.551, 4.467], [3.085, 4.817, 4.424], [2.291, 3.136, 3.448], [7.509, 4.668, 9.085], [4.011, 2.957, 6.121], [7.243, 1.759, 3.253], [4.584, 9.082, 7.291], [8.715, 4.356, 7.801], [7.05, 2.184, 8.038], [4.126, 4.318, 7.103], [8.216, 7.538, 7.191], [0.983, 5.973, 7.808], [6.552, 3.49, 7.038], [2.969, 3.391, 8.481], [4.185, 0.112, 5.6], [5.63, 2.488, 6.228], [3.376, 1.942, 0.657], [7.196, 2.007, 6.346]], "Si": [[6.38, 6.991, 0.775], [4.892, 6.247, 6.125], [1.706, 3.216, 6.431], [2.566, 7.916, 7.803], [8.461, 7.52, 9.525], [4.636, 9.435, 0.018], [6.946, 3.738, 4.491], [8.368, 8.626, 2.343], [8.523, 5.542, 1.857], [8.362, 0.831, 4.987], [5.282, 2.599, 9.221], [6.286, 4.98, 2.004], [6.272, 5.378, 8.672], [6.884, 9.487, 7.314], [6.972, 1.516, 0.692]]}}, "structure_relaxed_by_dft": {"cubic_cell_side_angstrom": 9.567, "positions_angstrom": {"C": [[6.997, 4.201, 6.292], [9.381, 8.733, 0.89], [9.412, 2.269, 8.764], [0.164, 6.899, 4.063], [9.43, 9.112, 7.634], [4.402, 1.1, 5.201], [5.158, 0.232, 7.844], [1.106, 2.763, 9.068], [6.045, 9.036, 4.365], [2.147, 7.448, 6.037], [9.43, 3.01, 1.419], [8.546, 4.261, 6.658], [0.939, 4.773, 2.615], [3.256, 2.684, 3.482], [6.297, 8.105, 3.424], [7.308, 7.44, 5.339], [1.835, 6.247, 8.508], [2.24, 2.666, 8.147], [5.567, 2.102, 1.893], [5.038, 4.355, 9.485], [6.817, 8.71, 5.57], [9.415, 3.076, 6.286], [3.201, 1.547, 4.473], [7.567, 1.631, 7.274], [6.523, 5.603, 6.731], [0.852, 1.859, 4.33], [1.691, 6.066, 5.781], [3.117, 0.957, 0.154], [1.983, 0.458, 0.985], [2.149, 0.171, 7.59], [4.825, 0.954, 2.653], [8.219, 8.395, 7.92], [9.048, 1.897, 7.303], [9.265, 3.943, 2.573], [2.338, 4.93, 6.215], [3.906, 8.172, 2.032], [1.811, 4.259, 1.551], [9.384, 9.459, 3.655], [2.864, 5.045, 1.097], [9.353, 2.661, 4.791], [3.486, 7.458, 0.88], [6.295, 8.435, 2.033], [4.62, 2.102, 6.345], [4.03, 4.81, 4.011], [0.319, 6.097, 5.328], [0.566, 8.347, 4.382], [8.587, 2.374, 0.425], [7.084, 6.959, 3.939], [8.433, 6.902, 3.195], [1.442, 8.555, 5.44], [3.288, 1.285, 2.969], [8.826, 5.616, 6.067], [0.925, 9.31, 0.318], [4.985, 9.216, 1.84], [4.436, 1.56, 7.757], [4.318, 3.654, 3.324], [1.157, 6.071, 3.207], [8.651, 3.668, 3.911], [3.908, 7.827, 9.19], [2.945, 1.305, 8.233], [2.004, 0.787, 2.354], [6.825, 1.675, 4.266], [3.087, 7.805, 3.107], [1.121, 3.249, 0.846], [3.599, 5.201, 7.002], [9.551, 0.575, 6.564], [1.327, 6.327, 0.278], [4.969, 5.756, 4.361], [0.842, 0.932, 3.202], [9.528, 6.144, 0.444], [5.549, 3.376, 2.645], [0.985, 9.274, 8.435], [2.477, 6.486, 1.28], [7.683, 6.394, 6.227], [3.121, 5.509, 8.379], [6.213, 5.727, 3.685], [1.95, 1.623, 5.309], [3.673, 4.91, 9.479], [2.206, 6.806, 2.68], [5.525, 0.841, 4.143], [1.483, 0.373, 6.166]], "H": [[3.201, 8.163, 4.113], [4.871, 7.678, 6.504], [8.89, 4.59, 4.432], [3.05, 4.856, 4.437], [2.286, 3.163, 3.44], [7.555, 4.739, 9.076], [4.004, 2.972, 6.12], [7.255, 1.637, 3.245], [4.566, 9.07, 7.286], [8.611, 4.322, 7.752], [7.055, 2.196, 8.05], [4.203, 4.297, 7.116], [8.134, 7.457, 7.237], [1.047, 5.914, 7.845], [6.493, 3.513, 6.954], [2.994, 3.363, 8.481], [4.145, 0.118, 5.613], [5.621, 2.466, 6.247], [3.424, 1.898, 0.653], [7.174, 2.017, 6.346]], "Si": [[6.386, 7.052, 0.712], [4.86, 6.276, 6.12], [1.71, 3.209, 6.448], [2.649, 7.87, 7.779], [8.466, 7.517, 9.472], [4.676, 9.414, 9.565], [6.836, 3.621, 4.32], [8.375, 8.631, 2.331], [8.463, 5.573, 1.834], [8.393, 0.745, 4.993], [5.261, 2.552, 9.388], [6.161, 4.988, 1.878], [6.295, 5.393, 8.638], [6.867, 9.49, 7.292], [7.003, 1.495, 0.752]]}}, "run_times": ["melt and quenches on learned NEPs in LAMMPS, and an anneal on PET-MAD-S 1.6, 6 runs (111 to 117 atoms): 7,391 to 11,883 s each on 4 vCPUs (AMD EPYC).", "r²SCAN+rVV10 relaxation in VASP, 4 runs (111 to 117 atoms): 304 to 601 s each on 16 vCPUs (AMD EPYC, Intel Xeon).", "r²SCAN response to a field in VASP, with no result: 38 s on 16 vCPUs (AMD EPYC).", "r²SCAN+rVV10 elastic constants in VASP, 4 runs (111 to 117 atoms): 613 to 1,015 s each on 16 vCPUs (AMD EPYC, Intel Xeon).", "HSE06 levels in VASP, 4 runs (111 to 117 atoms): 51 to 160 s each on 16 vCPUs (AMD EPYC, Intel Xeon).", "r²SCAN optical spectrum in VASP, 4 runs (111 to 117 atoms): 209 to 330 s each on 16 vCPUs (AMD EPYC, Intel Xeon).", "r²SCAN response to a field in VASP, 3 runs (111 to 117 atoms): 694 to 2,017 s each on 16 vCPUs (AMD EPYC, Intel Xeon).", "r²SCAN+rVV10 force constants in VASP, 2 runs (116 to 117 atoms): 696 to 829 s each on 16 vCPUs (AMD EPYC).", "a step, with no result: 6,719 s on 16 vCPUs (AMD EPYC)."]}